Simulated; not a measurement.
{"material": "amorphous As₄₉Te₅₁", "family": "selector and phase-change alloys", "design": {"base": "Te", "second": "As", "second_percent": 49, "third": null, "third_percent": 0, "fourth": null, "fourth_percent": 0}, "nominal_atomic_percent": {"As": 49.0, "Te": 51.0}, "method": "One cell of this glass, which learned potentials quenched from the melt and DFT then relaxed. One cell's values scatter about the glass's. The melts were cooled under a load, which was chosen to bring six trial glasses near their measured densities. So fast a quench leaves more disorder than a real glass has, and the composition may really crystallise or unmix. VASP then calculated the cells in r²SCAN+rVV10 at one k-point, without spin. A cell counts as relaxed if no force is over 0.15 eV/Å. A learned potential proposes how the ions follow a strain or a field, and directions in which it slides are pinned. That can leave one cell's modulus a fifth too high. The moduli are Voigt's averages, an upper bound. Neighbours are counted within 0.4 Å of the sum of their covalent radii but not across four-membered rings, and their means are over the atoms. The mean bond length averages each kind of bond's median. The formation energy is from the elements' crystals and molecules, whose runs had their own cutoff and k-meshes, with no correction. The electrons' responses are plain r²SCAN's. The spectrum is of independent electrons on a finer mesh, with the empty bands raised by HSE06's shift. Tauc's line is fitted where α is 100,000 to 400,000 per cm. The index is at 1550 nm, from that spectrum alone. The index leaves out the defects' absorption, below the Tauc gap or under 0.25 eV in r²SCAN. A nearly gapless cell's index can be a fifth from the others'.", "check_against_measurements": {"summary": "Against measurements on chalcogenide films and glasses, this method's mean error, and its root-mean-square error in a change, were: density 3% low and 4% (32 cases, and 1 with no value); Young's modulus 14% low and 20% (32 cases); index 7% high and 11% (18 cases); dielectric constant κ 4% high and 24% (8 cases, and 2 with no value); Tauc gap 22% low and 29% (27 cases). Over amorphous materials of all sorts, they were 1% high and 2% for 50 bond lengths, and 1% high and 13% for 53 coordination numbers. Between like materials the Tauc gap did no better than predicting no change. There were too few cases to judge dielectric constant κ. No formation energy or thermal conductivity was compared.", "properties": {"density": {"bar": "met", "least_change_taken_as_resolved": "10%"}, "Young's modulus": {"bar": "missed, with an error in a change of 20%, against a bar of 13% and 44% for predicting no change", "least_change_taken_as_resolved": "22%"}, "refractive index": {"bar": "missed, with an error in a change of 11%, against a bar of 3.5% and 22% for predicting no change", "least_change_taken_as_resolved": "13%"}, "mean bond length": {"bar": "missed, with an error in a change of 2.7% among films, against a bar of 2% and 22% for predicting no change", "least_change_taken_as_resolved": "4%"}, "mean coordination number": {"bar": "missed, with an error in a change of 13% (15% among films), against a bar of 10% and 69% for predicting no change", "least_change_taken_as_resolved": "17%"}}, "failed": {"Tauc gap, between like materials": "an error in a change of 29%, against a bar of 9% and 24% for predicting no change"}}, "atoms_in_the_cell": {"As": 50, "Te": 52}, "density_g_per_cm3": 5.22, "youngs_modulus_gpa": 15.31, "mean_coordination": 2.627, "mean_bond_length_angstrom": 2.643, "formation_energy_ev_per_atom": 0.125, "refractive_index": 4.433, "tauc_gap_ev": 0.675, "bulk_modulus_gpa": 13.455, "shear_modulus_gpa": 5.842, "hse06_gap_between_levels_at_gamma_ev": 0.847, "failures": ["It gave no response to a field. The electrons didn't reach self-consistency."], "structure_from_the_learned_potential": {"cubic_cell_side_angstrom": 14.635, "positions_angstrom": {"As": [[5.652, 2.266, 9.572], [1.356, 12.945, 7.171], [3.207, 1.018, 14.417], [3.388, 4.454, 5.48], [7.604, 2.832, 10.967], [5.21, 1.967, 13.233], [1.142, 3.344, 12.258], [6.957, 14.429, 4.157], [6.756, 11.048, 0.895], [6.921, 1.492, 0.321], [12.444, 0.47, 0.645], [10.436, 1.046, 4.226], [7.571, 3.418, 4.66], [5.834, 9.435, 2.572], [7.303, 7.539, 2.042], [5.527, 8.83, 7.391], [4.965, 4.146, 14.335], [9.871, 12.337, 9.231], [5.621, 4.093, 7.925], [11.587, 10.473, 4.551], [9.554, 8.464, 2.492], [13.551, 4.257, 0.555], [7.092, 5.208, 11.383], [13.884, 2.435, 13.526], [13.846, 5.532, 11.009], [0.531, 12.664, 14.035], [12.728, 12.127, 13.884], [9.356, 4.897, 3.84], [1.392, 5.813, 4.863], [0.65, 6.818, 14.17], [9.956, 10.922, 11.228], [5.527, 9.781, 13.771], [2.251, 9.912, 1.063], [10.102, 13.757, 12.742], [10.69, 6.972, 6.664], [6.848, 5.923, 9.036], [7.445, 12.758, 9.645], [10.754, 9.215, 7.729], [0.036, 14.094, 12.037], [7.468, 11.071, 11.501], [0.731, 2.337, 6.528], [1.947, 7.751, 6.319], [4.476, 12.358, 7.122], [13.733, 1.023, 5.342], [12.58, 5.916, 8.923], [12.704, 11.975, 2.924], [3.561, 10.194, 7.892], [0.7, 8.05, 1.72], [4.261, 8.492, 0.881], [8.298, 1.63, 3.132]], "Te": [[14.247, 3.116, 9.842], [2.256, 0.908, 11.896], [11.983, 2.659, 11.737], [0.364, 14.324, 1.383], [8.425, 6.913, 5.27], [1.005, 11.942, 10.843], [4.402, 10.481, 10.381], [0.643, 13.568, 4.796], [10.058, 1.516, 13.841], [7.053, 11.688, 7.218], [9.04, 10.676, 3.877], [12.889, 7.581, 13.302], [4.777, 12.787, 1.279], [13.001, 10.943, 11.584], [2.992, 4.397, 8.127], [4.372, 7.65, 5.352], [10.716, 13.499, 2.01], [12.709, 10.109, 1.018], [12.533, 2.557, 2.285], [12.297, 0.934, 7.484], [2.483, 6.306, 2.529], [0.735, 9.715, 4.994], [1.704, 8.557, 12.51], [9.188, 3.449, 8.879], [3.935, 12.482, 13.279], [5.015, 1.635, 2.285], [11.384, 5.656, 14.633], [4.791, 7.485, 9.542], [10.821, 14.494, 10.318], [1.399, 6.808, 10.293], [9.874, 9.407, 14.62], [10.673, 3.452, 5.705], [2.65, 10.988, 3.469], [4.537, 5.313, 12.009], [12.45, 7.414, 4.764], [5.405, 0.995, 5.949], [13.09, 8.543, 8.738], [2.311, 2.261, 4.455], [9.266, 8.729, 9.897], [9.057, 13.887, 5.681], [7.452, 13.416, 12.738], [7.421, 7.832, 13.997], [13.451, 4.763, 5.071], [10.316, 5.731, 10.221], [7.733, 3.973, 0.048], [2.115, 3.342, 0.357], [1.878, 0.65, 8.207], [5.616, 4.249, 3.047], [11.901, 12.577, 6.183], [13.717, 11.997, 8.232], [4.169, 13.268, 9.625], [7.33, 0.976, 7.979]]}}, "structure_relaxed_by_dft": {"cubic_cell_side_angstrom": 14.892, "positions_angstrom": {"As": [[5.798, 2.264, 9.733], [1.422, 13.094, 7.162], [3.293, 0.893, 14.525], [3.368, 4.63, 5.634], [7.657, 2.982, 11.195], [5.322, 1.948, 13.432], [1.145, 3.329, 12.528], [7.127, 14.723, 4.383], [6.898, 11.09, 0.823], [7.027, 1.517, 0.308], [12.519, 0.602, 0.62], [10.589, 1.098, 4.332], [7.702, 3.449, 4.847], [6.151, 9.49, 2.615], [7.732, 7.648, 2.135], [5.586, 8.974, 7.491], [4.927, 4.138, 14.494], [10.014, 12.66, 9.374], [5.698, 4.094, 8.066], [11.894, 10.8, 4.466], [9.95, 8.738, 2.546], [13.788, 4.262, 0.458], [6.978, 5.327, 11.606], [14.051, 2.381, 13.66], [14.118, 5.643, 11.28], [0.455, 13.028, 14.298], [12.933, 12.406, 14.081], [9.539, 4.952, 4.133], [1.296, 5.954, 5.197], [0.72, 6.912, 14.392], [10.156, 11.338, 11.461], [5.728, 9.58, 14.097], [2.57, 9.739, 1.004], [10.274, 14.183, 12.654], [10.646, 6.982, 7.053], [6.84, 5.991, 9.213], [7.548, 13.015, 9.779], [10.889, 9.286, 8.032], [0.007, 14.343, 12.199], [7.705, 11.441, 11.782], [0.725, 2.259, 6.534], [2.028, 8.027, 6.366], [4.621, 12.623, 7.279], [14.01, 0.973, 5.264], [12.568, 6.02, 9.357], [12.83, 12.453, 2.858], [3.675, 10.415, 8.013], [0.817, 8.105, 1.714], [4.587, 8.301, 1.062], [8.411, 1.68, 3.264]], "Te": [[14.557, 3.355, 9.961], [2.26, 0.885, 12.074], [12.228, 2.78, 11.814], [0.303, 14.801, 1.299], [8.462, 6.927, 5.542], [0.999, 12.188, 11.002], [4.562, 10.579, 10.481], [0.617, 13.735, 4.816], [10.313, 1.671, 13.837], [7.176, 11.904, 7.321], [9.318, 10.857, 3.98], [13.226, 7.769, 13.62], [4.884, 12.778, 1.238], [13.287, 11.178, 11.81], [3.081, 4.407, 8.242], [4.416, 7.947, 5.343], [10.794, 13.868, 1.962], [12.96, 10.468, 1.051], [12.516, 2.726, 2.202], [12.672, 1.023, 7.505], [2.114, 6.062, 2.703], [0.758, 9.836, 4.861], [1.786, 8.71, 12.8], [9.206, 3.749, 9.132], [4.1, 12.92, 13.49], [5.184, 1.736, 2.326], [11.698, 5.751, 14.834], [4.709, 7.548, 9.542], [11.045, 0.016, 10.261], [1.294, 7.106, 10.512], [10.219, 9.683, 0.077], [10.874, 3.379, 5.99], [2.683, 11.06, 3.294], [4.408, 5.281, 12.167], [12.366, 7.182, 5.037], [5.623, 1.041, 6.214], [13.245, 8.571, 9.003], [2.485, 2.361, 4.598], [9.493, 8.955, 10.296], [9.276, 14.209, 5.831], [7.615, 13.952, 12.667], [7.778, 7.937, 14.308], [13.558, 4.75, 5.63], [10.26, 5.994, 10.653], [7.786, 3.949, 14.846], [2.188, 3.311, 0.235], [1.858, 0.555, 8.218], [5.777, 4.273, 3.2], [12.107, 12.667, 6.336], [14.039, 12.173, 8.295], [4.256, 13.421, 9.783], [7.615, 1.028, 8.196]]}}, "run_times": ["melt and quench on a learned NEP in LAMMPS, and an anneal on PET-MAD-S 1.6, 6 runs (98 to 102 atoms): 753 to 1,210 s each on 4 vCPUs (AMD EPYC, Intel Xeon).", "r²SCAN+rVV10 relaxation in VASP, 6 runs (98 to 102 atoms): 652 to 1,236 s each on 16 vCPUs (AMD EPYC, Intel Xeon).", "a step, with no result, 4 runs: 66 to 7,119 s each on 16 vCPUs (AMD EPYC).", "r²SCAN+rVV10 elastic constants in VASP, 6 runs (98 to 102 atoms): 746 to 1,625 s each on 16 vCPUs (AMD EPYC, Intel Xeon).", "HSE06 levels in VASP, 4 runs (98 to 102 atoms): 156 to 276 s each on 16 vCPUs (AMD EPYC).", "r²SCAN optical spectrum in VASP, 4 runs (98 to 102 atoms): 393 to 865 s each on 16 vCPUs (AMD EPYC, Intel Xeon)."]}